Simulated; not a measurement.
{"formula": "ScCoRu", "space_group": "Imma", "property": "electric field gradients and quadrupole couplings", "method": {"name": "r²SCAN", "program": "dft", "known_error": "In our tests on 74 crystals, none a known magnet or with a U, 83 quadrupole couplings lay typically 10% from the measured ones, but small ones can be far off, and in four salts with nearly degenerate d orbitals Fe's Mössbauer splittings were mostly 1.6 to 3 times too large."}, "notes": ["The gradients are for atoms at rest. Vzz is the tensor's principal value of largest size. A coupling is the size of eQVzz/h, for the isotope's tabulated quadrupole moment Q (Stone, IAEA, INDC(NDS)-0833, 2021).", "The gradients are those of the magnetic state, whose order, uneven filling of the orbitals or slight distortion can give a site a gradient or an asymmetry that the structure's symmetry forbids. Where it makes a site's atoms differ, the largest is given. An NQR line leaves out the hyperfine field of that order, which would split it.", "The remaining notes are on the crystal's structure and ground state.", "r²SCAN puts the magnetic metals Cr, Fe and Co too low in energy beside many of their compounds, so one that has been made can seem unstable, most of all where that element is among its competing phases.", "r²SCAN can give a metal moments that are too large, or that the real one lacks, and can choose the wrong order."], "caution": "Some of these results are doubtful; see the notes after them.", "structure": {"cell": {"a": 5.078, "b": 5.096, "c": 6.979}, "sites": [["Sc", "4e", 0, 0.25, 0.6285], ["Co", "4c", 0.25, 0.25, 0.25], ["Ru", "4a", 0, 0, 0]], "relaxed_in": "r²SCAN", "starting_structure": "a calculated one, made by putting other elements into a structure from the Materials Project or the Crystallography Open Database and relaxing it with the learned potential PET-OMat"}, "values": {"sites": {"Sc": {"Vzz_1e21_V_per_m2": 0.96, "asymmetry": 0.98, "isotope": "45Sc", "quadrupole_coupling_size_MHz": 5.08, "highest_NQR_line_MHz": 0.976}, "Co": {"Vzz_1e21_V_per_m2": 1.68, "asymmetry": 0.9, "isotope": "59Co", "quadrupole_coupling_size_MHz": 17.0, "highest_NQR_line_MHz": 3.33}, "Ru": {"Vzz_1e21_V_per_m2": -2.02, "asymmetry": 0.95, "isotope": "101Ru", "quadrupole_coupling_size_MHz": 22.5, "highest_NQR_line_MHz": 6.0}}}, "ground_state": {"method": "r²SCAN", "program": "dft", "energy_above_hull_meV_per_atom": 31, "magnetic_order": "antiferromagnetic", "kind_of_order_is_decided_in_this_method": false}, "notes_on_the_results": {"notes": ["At Co and Ru, a coarser mesh of k-points may change the gradient by up to a quarter, or by 0.04 × 10²¹ V/m² where it is small.", "Where the asymmetry is near 1, Vzz's sign and axis say little.", "The remaining notes are on the crystal's structure and ground state.", "The magnetic order is undecided, since the lowest states are too close to rank with confidence."]}, "run_times": {"this_property": ["r²SCAN single point with electric field gradients, 2 runs (6 atoms, spin-polarised): 86 s (2,025 k-points) and 2.8 min (16×16×16 k-mesh) on 16 vCPUs."]}}